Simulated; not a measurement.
{"formula": "NbIr3", "space_group": "P6_3/mmc", "property": "optical response and colour of a metal", "method": {"name": "r²SCAN", "program": "dft", "known_error": "In our tests on 21 metals, its reflectance near 633 nm missed the measured one by 4 percentage points in the median, but by 19 to 28 in copper, TiN and AuAl₂, and in an earlier test by 38 in VN."}, "notes": ["The spectrum is that of independent particles, without local fields or spin–orbit coupling. The free electrons' damping isn't calculated, but taken as 0.1 eV. The transitions between bands are smeared by 0.1 eV, and their lifetimes, which would smooth peaks and dips, are left out.", "A reflectance is a flat surface's at normal incidence, and the colour is that of its mirror reflection in daylight. They and ε are means over polarisations. The film is free-standing and has that mean ε, and the sunlight is AM1.5G. The sphere is far smaller than the wavelength, and a value for a range is a mean over photon energy.", "The lowest plasmon is taken as the first energy at which ε₁ rises through zero with an ε₂ under 2, or under 5 if that zero is sharp."], "caution": "The crystal's structure or ground state is in some doubt; see the notes after the results.", "structure": {"cell": {"a": 5.545, "c": 4.453}, "sites": [["Nb", "2c", "1/3", "2/3", 0.25], ["Ir", "6h", 0.836, 0.672, 0.25]], "relaxed_in": "r²SCAN", "starting_structure": "a calculated one from the Materials Project"}, "values": {"unscreened_plasma_energy_of_free_electrons_eV": 5.27, "least_unscreened_plasma_energy_over_polarisations_eV": 4.81, "polarisation_of_plasmon_and_onset": "along c", "lowest_plasmon_eV": null, "interband_onset_eV": null, "reflectance_percent": {"450 nm": 59, "550 nm": 57, "633 nm": 56, "650 nm": 56}, "permittivity_at_633_nm": {"ε1": 20, "ε2": 30}, "interband_ε2": {"0.5 eV": 33, "0.75 eV": 26, "1 eV": 26, "1.25 eV": 20, "1.5 eV": 26, "2 eV": 30, "3 eV": 39, "5 eV": 14}, "colour_CIELAB": {"L*": 80, "a*": -1, "b*": -3, "C*": 3}, "sunlight_absorbed_by_an_opaque_piece_percent": 42, "daylight_through_a_10_nm_film_percent": 12, "width_of_hyperbolic_range_eV": 0.0, "absorption_of_a_small_sphere_in_water_um2_per_um3": {"400 to 700 nm": 5.6, "700 to 1350 nm": 3.7}, "mean_interband_ε2_from_800_to_2500_nm": 25}, "ground_state": {"method": "r²SCAN", "program": "dft", "energy_above_hull_meV_per_atom": 7, "magnetic_order": "none"}, "notes_on_the_results": {"notes": ["The free electrons' plasma energy is 5.27 eV (4.8 across c and 6.1 along c). The plasmon is given for light polarised along c, where the crystal conducts best. That polarisation's ε₁ first rises through zero at 1.05 eV, but with an ε₂ of 23 that is too damped to count as a plasmon. That polarisation has no plasmon up to 24 eV.", "Up to 8 eV, the mean ε₂ of the transitions between bands has a local peak of 39 at 3.0 eV. For light polarised along c, the ε₂ of the transitions between bands is already over 1 at 0.3 eV, the lowest energy that is looked at, so no onset is given.", "Between 0.5 and 5 eV, a small sphere of it in water absorbs with its most prominent peak at 1.14 eV, where its cross-section for each volume is 4.2 μm² per μm³ and ε is 4.1 + 22i for the polarisation that absorbs most. By 5 eV that cross-section has risen further, to 30. The sphere's plasmon needs ε₁ near −3.5 and a small ε₂.", "From 2.95 eV to 3.57 eV, ε₁ is negative for one polarisation and positive for another, and that is the widest of several such stretches. But to count as hyperbolic it has to be larger in size than ε₂ in both, and no such range is 0.05 eV wide. Within that stretch it comes nearest at 3.27 eV, where ε is 6.8 + 37i across c and −6.9 + 37i along c.", "The remaining notes are on the crystal's structure and ground state.", "The crystal lies 7 meV per atom above another structure of this formula, one built by analogy with a form of NbRh₃, in space group P6_3/mmc too but with its atoms arranged differently."]}, "run_times": {"this_property": ["r²SCAN single point with independent-particle optics (8 atoms, 640 k-points, 142 bands, k·p interpolation between the k-points): 89 s on 4 vCPUs (AMD EPYC)."]}}